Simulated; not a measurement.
{"formula": "MgZnMn4S8", "space_group": "C2/m", "property": "electric field gradients and quadrupole couplings", "method": {"name": "r²SCAN", "program": "dft", "known_error": "In our tests on 74 crystals, none a known magnet or with a U, 83 quadrupole couplings lay typically 10% from the measured ones, but small ones can be far off, and in four salts with nearly degenerate d orbitals Fe's Mössbauer splittings were mostly 1.6 to 3 times too large."}, "notes": ["The gradients are for atoms at rest. Vzz is the tensor's principal value of largest size. A coupling is the size of eQVzz/h, for the isotope's tabulated quadrupole moment Q (Stone, IAEA, INDC(NDS)-0833, 2021). A site's number counts its element's sites in the structure's order.", "The remaining notes are on the crystal's structure and ground state.", "r²SCAN can give a metal moments that are too large, or that the real one lacks, and can choose the wrong order."], "caution": "Some of these results are doubtful; see the notes after them.", "values": {"sites": {"Mg": {"Vzz_1e21_V_per_m2": -0.33, "asymmetry": 0.35, "isotope": "25Mg", "quadrupole_coupling_size_MHz": 1.61, "highest_NQR_line_MHz": 0.47}, "Zn": {"Vzz_1e21_V_per_m2": -0.98, "asymmetry": 0.09, "isotope": "67Zn", "quadrupole_coupling_size_MHz": 2.88, "highest_NQR_line_MHz": 0.864}, "Mn1": {"Vzz_1e21_V_per_m2": -0.85, "asymmetry": 0.53, "Vzz_axis": "at 50° to its shortest bond (to S)", "isotope": "55Mn", "quadrupole_coupling_size_MHz": 6.78, "highest_NQR_line_MHz": 1.94}, "Mn2": {"Vzz_1e21_V_per_m2": -0.95, "asymmetry": 0.21, "Vzz_axis": "at 41° to its shortest bond (to S)", "isotope": "55Mn", "quadrupole_coupling_size_MHz": 7.58, "highest_NQR_line_MHz": 2.25}, "Mn3": {"Vzz_1e21_V_per_m2": -0.76, "asymmetry": 0.67, "Vzz_axis": "at 17° to its shortest bond (to S)", "isotope": "55Mn", "quadrupole_coupling_size_MHz": 6.03, "highest_NQR_line_MHz": 1.68}, "S1": {"Vzz_1e21_V_per_m2": -4.41, "asymmetry": 0.45, "isotope": "33S", "quadrupole_coupling_size_MHz": 7.39, "highest_NQR_line_MHz": 3.82}, "S2": {"Vzz_1e21_V_per_m2": -7.68, "asymmetry": 0.21, "isotope": "33S", "quadrupole_coupling_size_MHz": 12.9, "highest_NQR_line_MHz": 6.49}, "S3": {"Vzz_1e21_V_per_m2": 5.35, "asymmetry": 0.98, "isotope": "33S", "quadrupole_coupling_size_MHz": 8.98, "highest_NQR_line_MHz": 5.15}}}, "structure": {"cell": {"a": 12.511, "b": 7.041, "c": 7.297, "beta": 126.1}, "sites": [["Mg", "2a", 0, 0, 0], ["Zn", "2c", 0, 0, 0.5], ["Mn", "2b", 0, 0.5, 0], ["Mn", "2d", 0, 0.5, 0.5], ["Mn", "4e", 0.25, 0.25, 0], ["S", "4i", 0.2476, 0, 0.7771], ["S", "4i", 0.2512, 0, 0.222], ["S", "8j", 0.0151, 0.2498, 0.7639]], "relaxed_in": "r²SCAN", "starting_structure": "a calculated one from the Materials Project"}, "ground_state": {"method": "r²SCAN", "program": "dft", "energy_above_hull_meV_per_atom": 80, "magnetic_order": "antiferromagnetic"}, "notes_on_the_results": {"notes": ["At Mn1, a coarser mesh of k-points changes the gradient by 6%.", "At Mn3, a coarser mesh of k-points changes the gradient by 7%.", "By Löwdin's projections, Mn1's d orbitals hold 5.36 electrons, and dxy + dx²−y² − (dxz + dyz)/2 − dz² is −0.01, with z along the axis of Vzz; Mn2's d orbitals hold 5.36 electrons, and dxy + dx²−y² − (dxz + dyz)/2 − dz² is −0.01, with z along the axis of Vzz; Mn3's d orbitals hold 5.36 electrons, and dxy + dx²−y² − (dxz + dyz)/2 − dz² is −0.02, with z along the axis of Vzz. These counts move charge from anions to cations, so they compare only between sites with like neighbours, and to about 0.03 electron. A positive imbalance makes Vzz more positive, but uneven p orbitals, which aren't counted, often outweigh it.", "At Mg, Zn, S1, S2 and S3, a coarser mesh of k-points may change the gradient by up to a quarter, or by 0.04 × 10²¹ V/m² where it is small.", "The gradients are those of the magnetic state, whose order, uneven filling of the orbitals or slight distortion can give a site a gradient or an asymmetry that the structure's symmetry forbids. Where it makes a site's atoms differ, the largest is given. Vzz runs from −4.41 to −4.25 at S1, from −7.68 to −6.51 at S2 and from +4.96 to +5.35 at S3. An NQR line leaves out the hyperfine field of that order, which would split it.", "Where the asymmetry is near 1, Vzz's sign and axis say little.", "The remaining notes are on the crystal's structure and ground state.", "Another structure of this formula, one from the Materials Project in space group I-4m2, lies 38 meV per atom below the crystal.", "In its magnetic order, a distortion shifts atoms by up to 0.09 Å, which is averaged out in the structure that is given.", "The ground state's bands, in r²SCAN, touch or overlap only slightly, and that functional can close a real gap."]}, "run_times": {"this_property": ["r²SCAN single point with electric field gradients, 2 runs (28 atoms, spin-polarised): 78 s (96 k-points) and 2.4 min (200 k-points) on 16 vCPUs (AMD EPYC).", "r²SCAN single point (28 atoms, 192 k-points, spin-polarised): 3.1 min on 16 vCPUs (AMD EPYC).", "Together these used 1.8 vCPU-hours."]}}